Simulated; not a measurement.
{"case": "Ni in place of Ti at the interface of C49-TiSi₂(131) on Si(111)", "method": "The results below are calculated by density functional theory, and not measured. Each follows the name of its functional. The learned potential PET-MAD relaxed 263 starting structures. From its lowest and undistorted sites, r²SCAN in our DFT code (PAW, 500 eV, Gaussian smearing of 0.1 eV) relaxed 26 to 0.02 eV/Å on a shifted 3×2 k-mesh, and gave the listed sites' values on 6×4. The slab has a dipole correction. Its two ends are held, at the distance that PET-MAD's relaxation or else the clean cell gave, unless r²SCAN's stress across it was over 0.3 GPa and so reset that. HSE06, also in our DFT code, ran on the whole cell at r²SCAN's structures. Its value is its difference from r²SCAN on 4×3, added to r²SCAN's. Taking that on 3×2 instead moves the energies and shifts that are given by up to 0.01 eV. For 4 of HSE06's sites our DFT code warned that a state with a gap or unpaired electrons might lie lower, which wasn't pursued. Band edges are the bulk crystal's in the same functional, placed in the cell by the potential at its atoms. For the lower density, only each region's lowest site, and any undistorted rival of a distorted one, were relaxed again by r²SCAN in a wider cell, with spin where they had it and values on 3×3. The meshes leave a change of under about 0.03 eV between the densities unresolved. A site has spin only where a moment is given. Nothing has spin–orbit coupling.", "check_against_measurements": "This method failed its check against measurements: r²SCAN missed 14 segregation and partition energies at silicides and germanides by 0.46 eV (root mean square), against 0.28 eV for guessing zero, though nearly all of those rest on one study each and about half weren't at equilibrium. Its shifts at the lowest site missed 22 measured changes in the effective barrier, mostly at unknown densities of dopant, by 0.26 eV, against 0.29 eV for guessing no change, and had the right sign for only 11 of the 15 that were 0.1 eV or more. No measurement tested the segregation energy from the semiconductor's interior, which site is lowest, the barriers themselves, or any value in HSE06 or at the lower density.", "numerical_checks": "In 24 cases at contacts, r²SCAN single points in VASP came within 0.08 eV of our DFT code's for one segregation energy each and any shift, and a finer k-mesh moved those by up to 0.04 eV. A longer search found no lower site for that energy but for a form of Se in Si that only a dense sheet can take. A slab thinner by a fifth moved four dopants' energies at one contact by up to 0.07 eV from the semiconductor's interior and 0.13 eV from the metal's.", "limits": "This is one ordered interface at 0 K, with one dopant atom in each cell. It has no steps, dislocations, vacancies, clusters or second phases, which can dominate a real sample, and nothing tests whether so much of the dopant would dissolve.", "interface": "Calculated figures here are r²SCAN's, unless another method is named. C49-TiSi₂ (space group Cmcm, with a = 3.53, b = 13.52 and c = 3.57 Å before straining) is laid with its (131) face on Si(111), and its [1 −1 2] direction along the semiconductor's [1 0 −1]. The semiconductor has r²SCAN's own lattice, and the contact is strained to fit it, by −1.8% along that direction and +1.1% across it, with a shear strain of 1.5%. This orientation was picked because it fits a small cell, and needn't be the one in which a real film grows. The Si ends in a plane of 6 Si. The next plane has 8 Si and 4 Ti, and the one over it 8 Si and 4 Ti. The bonds from the semiconductor to the contact, up to 1.2 times the sum of the covalent radii, are 4 Si–Ti of 2.55 to 3.00 Å and 4 Si–Si of 2.40 to 2.53 Å. The slab has 29 Å of the semiconductor under 16 Å of the contact. The contact's far face is held on the strained crystal's sites, and is bare. Hydrogen closes every bond of the semiconductor's far face. The learned potential PET-MAD searched over where each crystal ends and how the two lie, with single atoms of Ti and Si added or removed, and r²SCAN relaxed 10 of its lowest structures. The lowest of those was taken. Short anneals with that potential then found no lower arrangement of the same atoms. The search may have missed a lower structure, and kept only abrupt ones, so any mixing or further reaction of the two crystals is left out. The structure wasn't compared with a measured one.", "definitions": "The segregation energy is that of the cell with Ni on the lowest site found at the interface, less that with it on the lowest found in one side's interior, both in place of Ti. It is negative where the dopant prefers the interface, which reaches from about 3.2 Å under the boundary to 4.5 Å over it. The boundary is the height at which Si, below, meets C49-TiSi₂. The energies in sites count from that lowest site at the interface. Every cell is neutral and has one dopant, so in an interior too the dopants form a sheet. Its carriers can pass to the other side, 1 to 2 nm away, so that reference isn't a bulk crystal's at a set Fermi level. The shift is the doped cell's barrier for electrons less the clean cell's, from the electrostatic potential at the deep atoms of each side, so that it includes any band bending in the first 1 to 2 nm. The barrier for holes changes by as much the other way. A barrier lies between the Fermi level and a band edge of bulk Si, and is negative where the Fermi level is in that band. Ni was also tried in place of Si or as an interstitial, with DFT only where the potential put that near the lowest. Sites that replace different atoms are compared at the chemical potentials that the crystals Si and TiSi₂ set.", "warnings": ["Some of these results are doubtful; see the notes after them."], "dopant_density_in_1e14_per_cm2": 1.3, "segregation_energy_eV": {"from the interior of C49-TiSi₂": {"r2SCAN": -1.31, "HSE06": -1.27}}, "electron_barrier_shift_eV": {"r2SCAN": 0.0, "HSE06": 0.02}, "lowest_site_at_the_interface": {"relaxed_in": "r2SCAN", "place": "the first atomic layer of C49-TiSi₂", "sort": "in place of Ti", "height_over_the_boundary_A": 1.8, "neighbours": "7 Si at 2.23 to 2.80 Å and 1 Ti at 3.10 Å", "replaces_atom": 127, "moved_off_that_site_A": 0.5}, "barriers_eV": {"r2SCAN": {"clean": {"for electrons": 0.68, "for holes": 0.1}, "doped": {"for electrons": 0.68, "for holes": 0.1}}, "HSE06": {"clean": {"for electrons": 0.89, "for holes": 0.26}, "doped": {"for electrons": 0.91, "for holes": 0.24}}}, "at_a_lower_density_in_r2SCAN": {"dopant_density_in_1e14_per_cm2": 0.65, "segregation_energy_eV": {"from the interior of C49-TiSi₂": -1.31}, "electron_barrier_shift_eV": 0.0, "neighbours_at_the_interface": "8 Si at 2.25 to 3.02 Å and 1 Ti at 3.15 Å"}, "over_all_sorts_of_site_in_r2SCAN": {"lowest_sort": {"at the interface": "as an interstitial", "inside Si": "as an interstitial", "inside C49-TiSi₂": "as an interstitial"}, "segregation_energy_eV": {"from the interior of Si": -1.91, "from the interior of C49-TiSi₂": -0.91}, "electron_barrier_shift_eV": -0.06}, "sites": [{"relaxed_in": "r2SCAN", "place": "the interior of Si", "sort": "as an interstitial", "height_over_the_boundary_A": -13.9, "neighbours": "6 Si at 2.29 to 2.35 Å", "counts_as_the_interface": false, "energy_eV": {"r2SCAN": 1.15}, "raises_the_upper_ends_levels_against_the_lowers_by_eV": {"r2SCAN": 0.14}}, {"relaxed_in": "r2SCAN", "place": "the interior of Si", "sort": "as an interstitial", "height_over_the_boundary_A": -12.7, "neighbours": "6 Si at 2.29 to 2.36 Å", "counts_as_the_interface": false, "energy_eV": {"r2SCAN": 1.16}, "raises_the_upper_ends_levels_against_the_lowers_by_eV": {"r2SCAN": 0.11}}, {"relaxed_in": "r2SCAN", "place": "the interface", "sort": "as an interstitial", "height_over_the_boundary_A": 0.1, "neighbours": "6 Si at 2.20 to 2.53 Å and 3 Ti at 2.88 to 3.11 Å", "counts_as_the_interface": true, "energy_eV": {"r2SCAN": -0.77, "HSE06": -0.72}, "electron_barrier_shift_eV": {"r2SCAN": -0.06, "HSE06": -0.09}}, {"relaxed_in": "r2SCAN", "place": "the first atomic layer of C49-TiSi₂", "sort": "in place of Ti", "height_over_the_boundary_A": 1.3, "neighbours": "7 Si at 2.33 to 2.90 Å and 2 Ti at 3.08 to 3.38 Å", "replaces_atom": 146, "moved_off_that_site_A": 0.4, "counts_as_the_interface": true, "energy_eV": {"r2SCAN": 0.05, "HSE06": 0.07}, "electron_barrier_shift_eV": {"r2SCAN": -0.12, "HSE06": -0.16}}, {"relaxed_in": "r2SCAN", "place": "the first atomic layer of C49-TiSi₂", "sort": "in place of Ti", "height_over_the_boundary_A": 1.5, "neighbours": "7 Si at 2.21 to 2.94 Å and 2 Ti at 2.92 to 3.05 Å", "replaces_atom": 128, "moved_off_that_site_A": 0.6, "counts_as_the_interface": true, "energy_eV": {"r2SCAN": 0.14}, "electron_barrier_shift_eV": {"r2SCAN": 0.03}}, {"relaxed_in": "r2SCAN", "place": "the first atomic layer of C49-TiSi₂", "sort": "in place of Ti", "height_over_the_boundary_A": 1.7, "neighbours": "7 Si at 2.23 to 2.55 Å and 1 Ti at 2.99 Å", "replaces_atom": 145, "moved_off_that_site_A": 0.7, "counts_as_the_interface": true, "energy_eV": {"r2SCAN": 0.56}, "electron_barrier_shift_eV": {"r2SCAN": -0.06}}, {"relaxed_in": "r2SCAN", "place": "the first atomic layer of C49-TiSi₂", "sort": "in place of Ti", "height_over_the_boundary_A": 1.8, "neighbours": "7 Si at 2.23 to 2.80 Å and 1 Ti at 3.10 Å", "replaces_atom": 127, "moved_off_that_site_A": 0.5, "counts_as_the_interface": true, "energy_eV": {"r2SCAN": 0.0, "HSE06": 0.0}, "electron_barrier_shift_eV": {"r2SCAN": 0.0, "HSE06": 0.02}}, {"relaxed_in": "r2SCAN", "place": "the interior of C49-TiSi₂", "sort": "as an interstitial", "height_over_the_boundary_A": 6.4, "neighbours": "5 Si at 2.12 to 2.17 Å and 5 Ti at 2.70 to 2.89 Å", "counts_as_the_interface": false, "energy_eV": {"r2SCAN": 0.14}}, {"relaxed_in": "r2SCAN", "place": "the interior of C49-TiSi₂", "sort": "as an interstitial", "height_over_the_boundary_A": 7.1, "neighbours": "5 Si at 2.12 to 2.17 Å and 5 Ti at 2.70 to 2.88 Å", "counts_as_the_interface": false, "energy_eV": {"r2SCAN": 0.15}}, {"relaxed_in": "r2SCAN", "place": "the interior of C49-TiSi₂", "sort": "in place of Ti", "height_over_the_boundary_A": 9.7, "neighbours": "8 Si at 2.23 to 2.77 Å and 2 Ti at 3.19 to 3.20 Å", "replaces_atom": 200, "moved_off_that_site_A": 0.7, "counts_as_the_interface": false, "energy_eV": {"r2SCAN": 1.33}}, {"relaxed_in": "r2SCAN", "place": "the interior of C49-TiSi₂", "sort": "in place of Ti", "height_over_the_boundary_A": 10.3, "neighbours": "8 Si at 2.24 to 2.77 Å and 2 Ti at 3.16 to 3.23 Å", "replaces_atom": 169, "moved_off_that_site_A": 0.7, "counts_as_the_interface": false, "energy_eV": {"r2SCAN": 1.31, "HSE06": 1.27}}], "change_in_an_electrons_potential_energy": {"about": "In r²SCAN, with the dopant on that lowest site: the median over the other atoms in slices of 4 Å, against the deep atoms of Si.", "height_over_the_boundary_A": [-30, -26, -21, -17, -14, -10, -6, -2, 2, 7, 10, 13, 17], "eV": [0.0, 0.0, 0.0, 0.0, 0.0, 0.0, 0.0, -0.01, -0.06, -0.01, -0.01, 0.0, 0.0]}, "structures": {"about": "Cartesian positions in Å, both relaxed in r²SCAN. The doped one has the lowest site at the interface, and began from PET-MAD's relaxed structure. Atoms count from 1.", "cell": [[-7.6993, 0.0, 0.0], [1.9248, -10.0016, 0.0], [0.0, 0.0, 61.5552]], "boundary_z": 38.29, "held_atoms": [1, 2, 8, 9, 15, 16, 22, 23, 29, 30, 36, 37, 43, 44, 45, 46, 47, 48, 187, 188, 189, 190, 191, 192, 217, 218, 219, 220, 221, 222], "clean": ["Si -0.001 -6.665 7.995", "Si -5.775 -5.553 8.755", "Si -5.774 -5.554 11.109", "Si -3.849 -4.443 11.895", "Si -3.848 -4.443 14.252", "Si -1.923 -3.332 15.037", "Si -1.922 -3.332 17.394", "Si -1.926 -3.331 7.995", "Si -0.001 -2.219 8.755", "Si 0.000 -2.220 11.109", "Si -5.774 -1.109 11.895", "Si -5.773 -1.109 14.251", "Si -1.923 -10.000 15.037", "Si -1.922 -10.000 17.394", "Si -3.851 -6.665 7.995", "Si -1.926 -5.553 8.755", "Si -1.924 -5.554 11.109", "Si 0.000 -4.443 11.895", "Si 0.002 -4.443 14.251", "Si -5.773 -3.332 15.037", "Si -5.772 -3.332 17.393", "Si -5.775 -3.331 7.995", "Si -3.851 -2.219 8.755", "Si -3.849 -2.220 11.109", "Si -1.924 -1.109 11.896", "Si -1.923 -1.109 14.252", "Si 1.927 -10.000 15.038", "Si 1.928 -10.000 17.395", "Si 1.924 -9.998 7.995", "Si -3.851 -8.887 8.755", "Si -3.849 -8.888 11.109", "Si -1.924 -7.777 11.895", "Si -1.923 -7.777 14.251", "Si 0.002 -6.666 15.036", "Si 0.003 -6.666 17.393", "Si -1.926 -9.999 7.995", "Si -0.001 -8.887 8.755", "Si 0.000 -8.888 11.109", "Si -5.774 -7.777 11.895", "Si -5.773 -7.777 14.251", "Si -3.848 -6.666 15.037", "Si -3.846 -6.667 17.394", "H -0.001 -6.665 6.500", "H -1.926 -3.330 6.500", "H -3.851 -6.664 6.500", "H -5.775 -3.331 6.500", "H 1.924 -9.999 6.500", "H -1.926 -9.999 6.500", "Si 0.003 -2.222 18.180", "Si 0.004 -2.222 20.537", "Si -5.770 -1.111 21.324", "Si -5.769 -1.111 23.682", "Si -1.919 -10.001 24.466", "Si -1.918 -10.001 26.824", "Si 0.006 -8.893 27.618", "Si 0.006 -8.895 29.979", "Si -5.766 -7.783 30.764", "Si 0.003 -8.889 18.179", "Si 0.004 -8.889 20.536", "Si -5.770 -7.778 21.322", "Si -5.769 -7.778 23.679", "Si -3.845 -6.667 24.466", "Si -3.845 -6.666 26.824", "Si -1.918 -5.554 27.604", "Si -1.917 -5.554 29.959", "Si 0.003 -4.439 30.752", "Si -3.847 -2.221 18.179", "Si -3.846 -2.222 20.535", "Si -1.921 -1.110 21.320", "Si -1.921 -1.111 23.676", "Si 1.928 -10.001 24.462", "Si 0.002 0.000 26.818", "Si -3.848 -8.892 27.601", "Si -3.850 -8.894 29.955", "Si -1.931 -7.778 30.735", "Si -3.846 -8.889 18.181", "Si -3.845 -8.889 20.538", "Si -1.920 -7.778 21.325", "Si -1.919 -7.777 23.683", "Si 0.008 -6.668 24.471", "Si 0.010 -6.669 26.831", "Si -5.766 -5.555 27.622", "Si -5.763 -5.555 29.986", "Si -3.830 -4.438 30.761", "Si -5.772 -5.556 18.177", "Si -5.770 -5.556 20.534", "Si -3.846 -4.445 21.318", "Si -3.845 -4.446 23.674", "Si -1.920 -3.335 24.456", "Si -1.918 -3.336 26.809", "Si 0.006 -2.226 27.592", "Si 0.007 -2.228 29.944", "Si -5.767 -1.122 30.720", "Si -1.921 -5.556 18.179", "Si -1.920 -5.556 20.536", "Si 0.005 -4.446 21.322", "Si 0.007 -4.447 23.679", "Si -5.767 -3.336 24.465", "Si -5.764 -3.336 26.822", "Si -3.837 -2.224 27.603", "Si -3.831 -2.224 29.959", "Si -1.905 -1.123 30.758", "Si -5.770 -7.788 33.127", "Si -3.854 -6.652 33.906", "Si -3.903 -6.689 36.279", "Si -1.950 -5.575 37.093", "Si 0.007 -4.444 33.115", "Si -5.755 -3.335 33.877", "Si -5.786 -3.346 36.238", "Si -3.890 -2.171 37.053", "Si -1.944 -7.780 33.085", "Si -0.020 -6.675 33.853", "Si -0.060 -6.722 36.193", "Si -5.875 -5.585 37.029", "Si -3.820 -4.435 33.125", "Si -1.897 -3.330 33.957", "Si -1.914 -3.309 36.369", "Si 0.056 -2.227 37.164", "Si -5.761 -1.123 33.068", "Si -3.840 -0.012 33.831", "Si -1.936 -9.962 36.165", "Si 0.005 -8.922 37.032", "Si -1.889 -1.117 33.121", "Si -7.656 -0.017 33.910", "Si -5.737 -10.000 36.276", "Si -3.818 -8.893 37.139", "Ti -4.142 -3.458 39.735", "Ti -1.058 -4.261 39.444", "Si -1.122 -6.907 39.541", "Si -4.159 -0.917 39.177", "Si -7.187 -0.156 39.555", "Si -5.681 -7.701 39.475", "Ti -3.443 -0.877 41.830", "Ti -0.305 -1.618 41.628", "Si -0.267 -4.184 41.858", "Si -1.468 -8.237 41.564", "Si -4.550 -7.464 41.687", "Si -5.000 -4.961 41.648", "Ti -0.816 -8.171 44.042", "Ti -5.354 -8.921 43.821", "Si -7.282 -1.511 44.077", "Si -0.793 -5.581 43.731", "Si -3.837 -4.792 43.884", "Si -4.284 -2.286 43.886", "Ti -3.200 -8.528 39.697", "Ti -0.054 -9.269 39.560", "Si -1.963 -1.842 39.566", "Si -3.261 -5.883 39.238", "Si -6.224 -5.092 39.356", "Si -6.692 -2.617 39.425", "Ti -2.472 -5.838 41.818", "Ti 0.650 -6.588 41.524", "Si 0.732 -9.174 41.886", "Si -2.423 -3.238 41.534", "Si -5.503 -2.484 41.699", "Si -4.032 -9.973 41.696", "Ti -1.771 -3.172 44.031", "Ti -6.324 -3.931 43.807", "Si -6.328 -6.514 44.047", "Si -1.753 -0.569 43.748", "Si -2.860 -9.793 43.906", "Si -3.324 -7.278 43.886", "Ti -0.106 -5.492 46.222", "Ti -4.654 -6.237 45.981", "Si -4.651 -8.826 46.272", "Si -0.095 -2.902 45.944", "Si -3.111 -2.116 46.107", "Si -1.643 -9.608 46.103", "Ti -7.094 -2.808 48.412", "Ti -3.942 -3.558 48.177", "Si -3.953 -6.146 48.459", "Si -7.087 -0.218 48.140", "Si -0.476 -9.437 48.313", "Si -0.933 -6.926 48.299", "Ti -6.388 -0.124 50.606", "Ti -3.233 -0.875 50.372", "Si -3.256 -3.481 50.661", "Si -4.458 -7.541 50.327", "Si 0.238 -6.755 50.512", "Si -0.220 -4.249 50.505", "Ti -3.743 -7.435 52.744", "Ti -0.620 -8.188 52.558", "Si -2.566 -0.768 52.875", "Si -3.807 -4.862 52.582", "Si -6.751 -4.078 52.733", "Si -7.208 -1.564 52.727", "Ti -3.010 -4.772 55.021", "Ti 0.145 -5.531 54.774", "Si 0.137 -8.117 55.055", "Si -3.002 -2.185 54.740", "Si -6.012 -1.404 54.901", "Si -4.552 -8.899 54.894", "Ti -1.063 -0.485 46.234", "Ti -5.611 -1.239 45.992", "Si -5.621 -3.829 46.265", "Si 0.877 -7.897 45.940", "Si -2.152 -7.116 46.106", "Si -2.609 -4.609 46.092", "Ti -6.131 -7.806 48.413", "Ti -2.978 -8.558 48.180", "Si -4.915 -1.146 48.461", "Si -6.128 -5.220 48.137", "Si -1.442 -4.439 48.309", "Si -1.895 -1.930 48.301", "Ti -5.425 -5.124 50.606", "Ti -2.271 -5.876 50.370", "Si -2.294 -8.483 50.660", "Si -5.421 -2.540 50.328", "Si -0.726 -1.754 50.511", "Si 0.745 -9.249 50.508", "Ti -4.705 -2.434 52.746", "Ti -1.583 -3.188 52.560", "Si -1.603 -5.770 52.873", "Si -2.844 -9.862 52.582", "Si -5.788 -9.079 52.732", "Si -6.245 -6.565 52.726", "Ti -2.047 -9.773 55.021", "Ti -0.817 -0.530 54.774", "Si -0.825 -3.116 55.055", "Si -2.040 -7.186 54.740", "Si -5.050 -6.405 54.901", "Si -5.515 -3.898 54.894"], "doped": ["Si -0.001 -6.665 7.940", "Si -5.775 -5.553 8.699", "Si -5.769 -5.535 11.054", "Si -3.844 -4.422 11.842", "Si -3.839 -4.408 14.199", "Si -1.914 -3.295 14.985", "Si -1.909 -3.281 17.343", "Si -1.926 -3.331 7.940", "Si -0.001 -2.219 8.699", "Si 0.005 -2.201 11.054", "Si -5.769 -1.088 11.842", "Si -5.764 -1.074 14.199", "Si -1.914 -9.963 14.985", "Si -1.909 -9.948 17.342", "Si -3.851 -6.665 7.939", "Si -1.926 -5.553 8.699", "Si -1.920 -5.535 11.054", "Si 0.006 -4.422 11.841", "Si 0.010 -4.408 14.198", "Si -5.764 -3.295 14.985", "Si -5.759 -3.280 17.342", "Si -5.775 -3.331 7.940", "Si -3.851 -2.219 8.700", "Si -3.845 -2.201 11.055", "Si -1.919 -1.088 11.842", "Si -1.914 -1.074 14.199", "Si 1.936 -9.963 14.986", "Si 1.941 -9.948 17.344", "Si 1.924 -9.998 7.939", "Si -3.851 -8.887 8.699", "Si -3.845 -8.869 11.054", "Si -1.919 -7.756 11.841", "Si -1.914 -7.742 14.198", "Si 0.011 -6.629 14.984", "Si 0.016 -6.614 17.341", "Si -1.926 -9.999 7.940", "Si -0.001 -8.887 8.699", "Si 0.005 -8.869 11.054", "Si -5.769 -7.756 11.841", "Si -5.764 -7.742 14.198", "Si -3.838 -6.629 14.985", "Si -3.833 -6.615 17.342", "H -0.001 -6.665 6.445", "H -1.926 -3.330 6.445", "H -3.851 -6.664 6.444", "H -5.775 -3.331 6.445", "H 1.924 -9.999 6.444", "H -1.926 -9.999 6.445", "Si 0.017 -2.168 18.130", "Si 0.022 -2.153 20.488", "Si -5.752 -1.040 21.275", "Si -5.747 -1.026 23.634", "Si -1.897 -9.914 24.420", "Si -1.893 -9.899 26.778", "Si 0.033 -8.791 27.571", "Si 0.037 -8.780 29.933", "Si -5.740 -7.663 30.720", "Si 0.016 -8.835 18.129", "Si 0.021 -8.820 20.486", "Si -5.752 -7.708 21.273", "Si -5.747 -7.693 23.631", "Si -3.824 -6.579 24.419", "Si -3.820 -6.563 26.778", "Si -1.892 -5.447 27.551", "Si -1.887 -5.429 29.905", "Si 0.029 -4.321 30.716", "Si -3.833 -2.167 18.129", "Si -3.828 -2.153 20.486", "Si -1.903 -1.039 21.271", "Si -1.898 -1.024 23.628", "Si 1.952 -9.914 24.416", "Si 0.031 0.102 26.774", "Si -3.820 -8.785 27.560", "Si -3.817 -8.771 29.917", "Si -1.891 -7.645 30.684", "Si -3.833 -8.835 18.130", "Si -3.827 -8.821 20.489", "Si -1.902 -7.707 21.277", "Si -1.897 -7.692 23.636", "Si 0.030 -6.581 24.424", "Si 0.036 -6.567 26.784", "Si -5.741 -5.451 27.579", "Si -5.736 -5.436 29.945", "Si -3.800 -4.319 30.716", "Si -5.758 -5.502 18.127", "Si -5.753 -5.488 20.484", "Si -3.828 -4.375 21.270", "Si -3.823 -4.360 23.627", "Si -1.897 -3.246 24.407", "Si -1.891 -3.231 26.761", "Si 0.034 -2.123 27.550", "Si 0.041 -2.111 29.903", "Si -5.734 -0.999 30.680", "Si -1.908 -5.502 18.129", "Si -1.903 -5.487 20.487", "Si 0.023 -4.375 21.273", "Si 0.029 -4.361 23.631", "Si -5.745 -3.249 24.418", "Si -5.738 -3.235 26.776", "Si -3.811 -2.120 27.558", "Si -3.801 -2.105 29.915", "Si -1.872 -1.007 30.716", "Si -5.741 -7.658 33.084", "Si -3.821 -6.524 33.848", "Si -3.860 -6.566 36.214", "Si -1.942 -5.448 37.068", "Si 0.030 -4.309 33.082", "Si -5.728 -3.200 33.820", "Si -5.714 -3.186 36.171", "Si -3.852 -1.948 36.932", "Si -1.895 -7.625 33.032", "Si 0.027 -6.534 33.850", "Si 0.008 -6.554 36.213", "Si -5.774 -5.405 37.006", "Si -3.789 -4.304 33.081", "Si -1.876 -3.200 33.941", "Si -1.881 -3.158 36.373", "Si 0.124 -2.089 37.109", "Si -5.718 -0.981 33.028", "Si -3.791 0.151 33.761", "Si -1.867 -9.770 36.080", "Si 0.075 -8.770 37.031", "Si -1.852 -0.991 33.080", "Si -7.620 0.116 33.869", "Si -5.674 -9.860 36.232", "Si -3.757 -8.756 37.097", "Ni -4.493 -3.279 40.067", "Ti -1.059 -4.351 39.498", "Si -1.055 -7.033 39.538", "Si -4.282 -1.064 39.126", "Si -7.210 -0.225 39.542", "Si -5.671 -7.797 39.497", "Ti -3.477 -0.927 41.819", "Ti -0.348 -1.686 41.622", "Si -0.329 -4.235 41.886", "Si -1.463 -8.315 41.543", "Si -4.540 -7.500 41.674", "Si -4.949 -4.993 41.640", "Ti -0.823 -8.206 44.033", "Ti -5.368 -8.966 43.816", "Si -7.301 -1.556 44.071", "Si -0.806 -5.633 43.747", "Si -3.828 -4.849 43.885", "Si -4.289 -2.325 43.905", "Ti -3.214 -8.600 39.677", "Ti -0.058 -9.388 39.535", "Si -2.052 -1.991 39.567", "Si -3.134 -5.977 39.210", "Si -6.129 -5.059 39.368", "Si -6.765 -2.637 39.426", "Ti -2.443 -5.940 41.832", "Ti 0.678 -6.617 41.494", "Si 0.724 -9.230 41.873", "Si -2.549 -3.374 41.477", "Si -5.596 -2.458 41.823", "Si -4.058 -10.006 41.703", "Ti -1.790 -3.218 44.014", "Ti -6.324 -3.986 43.795", "Si -6.324 -6.560 44.038", "Si -1.781 -0.623 43.737", "Si -2.867 -9.834 43.904", "Si -3.333 -7.324 43.886", "Ti -0.110 -5.526 46.216", "Ti -4.663 -6.281 45.981", "Si -4.657 -8.864 46.267", "Si -0.107 -2.940 45.940", "Si -3.114 -2.152 46.110", "Si -1.651 -9.644 46.101", "Ti -7.099 -2.837 48.410", "Ti -3.947 -3.590 48.174", "Si -3.958 -6.176 48.455", "Si -7.094 -0.249 48.137", "Si -0.480 -9.467 48.312", "Si -0.938 -6.957 48.299", "Ti -6.390 -0.143 50.604", "Ti -3.236 -0.897 50.372", "Si -3.258 -3.503 50.658", "Si -4.463 -7.562 50.327", "Si 0.236 -6.776 50.510", "Si -0.222 -4.270 50.505", "Ti -3.743 -7.447 52.743", "Ti -0.621 -8.200 52.558", "Si -2.565 -0.778 52.872", "Si -3.811 -4.875 52.583", "Si -6.751 -4.089 52.729", "Si -7.209 -1.575 52.726", "Ti -3.010 -4.772 55.021", "Ti 0.145 -5.531 54.774", "Si 0.137 -8.117 55.055", "Si -3.002 -2.185 54.740", "Si -6.012 -1.404 54.901", "Si -4.552 -8.899 54.894", "Ti -1.075 -0.521 46.226", "Ti -5.621 -1.277 45.991", "Si -5.626 -3.867 46.262", "Si 0.869 -7.934 45.934", "Si -2.155 -7.155 46.105", "Si -2.616 -4.648 46.092", "Ti -6.136 -7.834 48.410", "Ti -2.984 -8.589 48.178", "Si -4.919 -1.176 48.458", "Si -6.132 -5.249 48.136", "Si -1.444 -4.467 48.308", "Si -1.900 -1.959 48.302", "Ti -5.428 -5.145 50.603", "Ti -2.274 -5.900 50.368", "Si -2.296 -8.503 50.659", "Si -5.425 -2.562 50.326", "Si -0.727 -1.775 50.510", "Si 0.741 -9.270 50.506", "Ti -4.705 -2.445 52.742", "Ti -1.585 -3.200 52.559", "Si -1.603 -5.780 52.871", "Si -2.848 -9.875 52.583", "Si -5.788 -9.091 52.731", "Si -6.247 -6.577 52.726", "Ti -2.047 -9.773 55.021", "Ti -0.817 -0.530 54.774", "Si -0.825 -3.116 55.055", "Si -2.040 -7.186 54.740", "Si -5.050 -6.405 54.901", "Si -5.515 -3.898 54.894"]}, "notes_on_the_results": {"warnings": ["At the interface r²SCAN puts Ni 0.77 eV lower as an interstitial, so the main values aren't those of its lowest site.", "In r²SCAN a site in the first atomic layer of C49-TiSi₂ is only 0.05 eV over the interface's lowest and gives a shift of −0.12 eV, so the shift hangs on which is taken.", "Inside C49-TiSi₂, r²SCAN puts Ni 1.16 eV lower as an interstitial, so the main value from there isn't counted from its lowest site."]}, "run_times": ["r²SCAN relaxation in our DFT code, 39 runs (222 to 223 atoms): 148 to 1,464 s each on 16 vCPUs (AMD EPYC).", "search of the dopant's sites with the learned potential PET-MAD (222 atoms): 1,117 s on 16 vCPUs (Intel Xeon).", "run in our DFT code that needed a larger machine, 13 runs (222 to 223 atoms): 735 to 1,758 s each on 16 vCPUs (AMD EPYC).", "r²SCAN relaxation in our DFT code, 15 runs (222 to 444 atoms): 441 to 789 s each on 32 vCPUs (AMD EPYC).", "r²SCAN single point in our DFT code, 24 runs (2 to 223 atoms): 3 to 855 s each on 16 vCPUs (AMD EPYC, Intel Xeon).", "r²SCAN relaxation in our DFT code (222 atoms): 5,712 s on 32 vCPUs (AMD EPYC).", "HSE06 single point in our DFT code, 5 runs (222 to 223 atoms): 348 to 880 s each on 60 vCPUs (AMD EPYC, Intel Xeon).", "HSE06 single point in our DFT code, 5 runs (222 to 223 atoms): 317 to 386 s each on 32 vCPUs (AMD EPYC).", "HSE06 single point in our DFT code (2 atoms): 7 s on 16 vCPUs (AMD EPYC).", "HSE06 single point in our DFT code (6 atoms): 57 s on 16 vCPUs (AMD EPYC).", "r²SCAN single point in our DFT code, 3 runs (444 atoms): 325 to 732 s each on 32 vCPUs (AMD EPYC).", "r²SCAN band edges of a bulk crystal in our DFT code, 2 runs (2 atoms): 5 s each on 16 vCPUs (AMD EPYC).", "HSE06 band edges of a bulk crystal in our DFT code (2 atoms): 7 s on 16 vCPUs (AMD EPYC)."]}